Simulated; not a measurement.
{"formula": "MgNiPd2", "space_group": "P4/mmm", "property": "optical response and colour of a metal", "method": {"name": "r²SCAN", "program": "dft", "known_error": "In our tests on 21 metals, its reflectance near 633 nm missed the measured one by 4 percentage points in the median, but by 19 to 28 in copper, TiN and AuAl₂, and in an earlier test by 38 in VN."}, "notes": ["The spectrum is that of independent particles, without local fields or spin–orbit coupling. The free electrons' damping isn't calculated, but taken as 0.1 eV. The transitions between bands are smeared by 0.1 eV, and their lifetimes, which would smooth peaks and dips, are left out.", "A reflectance is a flat surface's at normal incidence, and the colour is that of its mirror reflection in daylight. They and ε are means over polarisations. The film is free-standing and has that mean ε, and the sunlight is AM1.5G. The sphere is far smaller than the wavelength, and a value for a range is a mean over photon energy.", "These are the figures of the magnetic order that is given, and can change much with that order. The plasma energy and colour can be far off if the moments are false.", "The lowest plasmon is taken as the first energy at which ε₁ rises through zero with an ε₂ under 2, or under 5 if that zero is sharp.", "The remaining notes are on the crystal's structure and ground state.", "r²SCAN can give a metal moments that are too large, or that the real one lacks, and can choose the wrong order."], "structure": {"cell": {"a": 4.286, "c": 3.053}, "sites": [["Mg", "1a", 0, 0, 0], ["Ni", "1c", 0.5, 0.5, 0], ["Pd", "2e", 0, 0.5, 0.5]], "relaxed_in": "r²SCAN", "starting_structure": "a calculated one from the Alexandria database"}, "values": {"unscreened_plasma_energy_of_free_electrons_eV": 3.3, "least_unscreened_plasma_energy_over_polarisations_eV": 3.22, "polarisation_of_plasmon_and_onset": "none, as they are those of the mean ε", "lowest_plasmon_eV": null, "interband_onset_eV": null, "reflectance_percent": {"450 nm": 57, "550 nm": 61, "633 nm": 67, "650 nm": 68}, "permittivity_at_633_nm": {"ε1": -11, "ε2": 17}, "interband_ε2": {"0.5 eV": 73, "0.75 eV": 89, "1 eV": 56, "1.25 eV": 41, "1.5 eV": 34, "2 eV": 16, "3 eV": 11, "5 eV": 5.1}, "plasmonic_quality_−ε1/ε2_at_633_nm": 0.67, "colour_CIELAB": {"L*": 82, "a*": 4, "b*": 4, "C*": 6}, "sunlight_absorbed_by_an_opaque_piece_percent": 33, "daylight_through_a_10_nm_film_percent": 28, "width_of_hyperbolic_range_eV": 0.0, "absorption_of_a_small_sphere_in_water_um2_per_um3": {"400 to 700 nm": 19, "700 to 1350 nm": 3.6}, "mean_interband_ε2_from_800_to_2500_nm": 59}, "ground_state": {"method": "r²SCAN", "program": "dft", "energy_above_hull_meV_per_atom": 94, "magnetic_order": "antiferromagnetic"}, "notes_on_the_results": {"notes": ["The free electrons' plasma energy is 3.30 eV (3.3 across c and 3.2 along c). The mean ε₁ first rises through zero at 0.44 eV, but with an ε₂ of 83 that is too damped to count as a plasmon. The mean ε has no plasmon up to 24 eV.", "The mean ε₂ of the transitions between bands is already over 1 at 0.3 eV, the lowest energy that is looked at, so no onset is given.", "At 633 nm, depending on the polarisation, it reflects 65% across c and 71% along c, a contrast of 5 points by the unrounded values.", "The absorption of a small sphere of it in water has no strong, clear peak between 0.5 and 5 eV, but rises to 88 μm² per μm³ by 5 eV. The sphere's plasmon needs ε₁ near −3.5 and a small ε₂.", "From 0.3 eV, the lowest energy that is looked at, to 0.55 eV, ε₁ is negative for one polarisation and positive for another. But to count as hyperbolic it has to be larger in size than ε₂ in both, and no such range is 0.05 eV wide. Within that stretch it comes nearest at 0.36 eV, where ε is −63 + 116i across c and 43 + 72i along c."]}, "run_times": {"this_property": ["r²SCAN single point with independent-particle optics (8 atoms, 1,872 k-points, 468-point k-mesh for the optics, 131 bands, k·p interpolation between the k-points, spin-polarised): 54 s on 16 vCPUs (AMD EPYC)."]}}